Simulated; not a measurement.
{"formula": "CrSiTe4", "space_group": "C2/m", "property": "plasma frequency and Fermi velocity", "method": {"name": "r²SCAN+rVV10", "program": "The DFT code and BoltzTraP2 26.3.1", "known_error": "In our tests on 28 metals, its plasma frequencies missed the measured ones by 13% in the median and were mostly too high, most of all in the magnets Fe and FeSn, at 1.7 and 2.6 times the measured."}, "notes": ["BoltzTraP2 interpolated the bands from 2746 irreducible k-points. The sums over the Fermi surface are at 300 K, without spin–orbit coupling, averaged over magnetic domains. The plasma frequency is Drude's, unscreened. All electrons are taken to have one mean free path λ, which isn't calculated. Correlations that make electrons heavier are left out.", "These are the figures of the magnetic order that is given, and can change much with that order.", "The remaining notes are on the crystal's structure and ground state.", "r²SCAN+rVV10 can give a metal moments that are too large, or that the real one lacks, and can choose the wrong order."], "caution": "The crystal's structure or ground state is in some doubt; see the notes after the results.", "structure": {"cell": {"a": 13.655, "b": 3.691, "c": 6.945, "beta": 114.8}, "sites": [["Cr", "2a", 0, 0, 0], ["Si", "2d", 0, 0.5, 0.5], ["Te", "4i", 0.1244, 0, 0.7854], ["Te", "4i", 0.3761, 0, 0.7158]], "relaxed_in": "r²SCAN+rVV10", "starting_structure": "a calculated one from the Alexandria database"}, "values": {"plasma_frequency_eV": 2.83, "rms_fermi_velocity_1e5_m_per_s": 5.53, "resistivity_times_mean_free_path_1e-16_ohm_m2": 35.3, "lowest_plasma_frequency_eV": 1.3, "highest_plasma_frequency_eV": 3.49, "resistivity_times_mean_free_path_along_best_axis_1e-16_ohm_m2": 23.3, "resistivity_times_mean_free_path_along_worst_axis_1e-16_ohm_m2": 146}, "ground_state": {"method": "r²SCAN+rVV10", "program": "dft", "energy_above_hull_meV_per_atom": 93, "magnetic_order": "antiferromagnetic"}, "notes_on_the_results": {"notes": ["The plasma frequency is 3.49 eV along b, 3.18 at 2° from a and 1.30 at 2° from the normal to the ab plane, with a root mean square of 2.83. On their own k-mesh, these sums have 0.26 states per eV and atom at the Fermi level.", "The resistivity times λ is 23.3 × 10⁻¹⁶ Ω m² along b, 28.5 at 2° from a and 146 at 2° from the normal to the ab plane, with a harmonic mean of 35.3.", "The remaining notes are on the crystal's structure and ground state.", "A non-collinear magnetic order, of which none was calculated, is likely to be lower."]}, "run_times": {"this_property": ["r²SCAN+rVV10 single point with band energies, 11 runs (12 atoms, 7×7×7 k-mesh, spin-polarised): from 37 s (bands at 128 k-points) to 96 s (bands at 686 k-points) on 16 vCPUs (AMD EPYC), summing to 13 min.", "BoltzTraP2, band interpolation and Boltzmann transport, 4 runs (12 atoms): from 4 s (8 bands, 128 irreducible k-points) to 39 s (8 bands, 2,746 irreducible k-points) on 4 vCPUs (AMD EPYC), summing to 54 s.", "Together these used 3.4 vCPU-hours."]}}